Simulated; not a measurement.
{"formula": "LaS2", "space_group": "Pnma", "property": "relaxed structure and formation energy", "method": {"name": "r²SCAN", "program": "dft", "known_error": "On compounds other than oxides and halides in our tests, it missed measured formation enthalpies by 0.06 eV per atom and volumes by 1.6% on average. Its competing phases and elements may have used any of our builds. Put on one zero, their energies agreed within 0.13 meV per atom in nine of ten, but about one magnetic run in fifty ended in another state."}, "notes": ["A learned potential took the relaxation's first steps, and DFT finished it. No distortion of lower symmetry was looked for, except any that an order of spins or orbitals brings, so the crystal may be unstable against one.", "The hull is built from a list of measured and predicted phases of these elements, in the same method. Most of those were relaxed by a learned potential and then loosely by DFT, which in a few left the potential's cell as it was.", "A label such as S1 counts that element's sites, in the structure's order.", "The formation energy is relative to double hcp La and orthorhombic S₈."], "caution": "Some of these results are doubtful; see the notes after them.", "values": {"formation_energy_eV_per_atom": -2.15, "energy_above_hull_meV_per_atom": 0, "cohesive_energy_eV_per_atom": 5.43, "band_gap_eV": 0.92, "gap_is_direct": false, "least_direct_gap_eV": 1.47, "density_g_per_cm3": 4.82, "volume_Å3_per_atom": 23.32, "magnetic_order": "none", "dimensions_of_bonding": 3, "is_polar": false, "nearest_neighbours_Å": {"S–S": 2.1, "La–S": 2.91}, "neighbours": {"La": "9 S at 2.91 to 3.26 Å", "S1": "1 S at 2.10 Å and 4 La (2 at 2.94 and 2 at 3.26 Å)", "S2": "1 S at 2.10 Å and 4 La (2 at 3.04 and 2 at 3.15 Å)", "S3": "5 La at 2.91 to 3.17 Å"}, "lowest_mixture_of_other_formulas": [{"formula": "La10S19", "space_group": "P4_2/n", "share_of_atoms": 0.967, "formation_energy_eV_per_atom": -2.214, "structure_is_from": "the Materials Project"}, {"formula": "S", "share_of_atoms": 0.033}], "energy_above_that_mixture_meV_per_atom": -10}, "measured": ["Measured at an unlisted temperature: a = 8.131 Å, b = 16.340 Å and c = 4.142 Å (Dugué et al., Acta Crystallographica B 34, 403, 1978; COD 2106300). The relaxed volume is 1.7% larger. In the measured cell, the relaxed fractional coordinates put every atom within 0.02 Å of its measured place.", "Measured on LaS2 (phase not stated): cohesive energy 377.81 kcal/mol.", "Measured on LaS2 (phase not stated): cohesive energy 377.81 kcal/mol, or 5.4611 eV per atom.", "Measured on LaS2 (phase not stated): density 4.77 g/cm³ (pycnometry).", "Measured on LaS2 (tetragonal): density 4.9 g/cm³.", "Measured on LaS2 (phase not stated): formation enthalpy -156.7 kcal/mol, or -2.265 eV/atom (298 K).", "Measured on LaS2 (phase not stated): formation enthalpy -148.3 kcal/mol (298 K).", "Measured: volume 22.93 Å³/atom (diffraction)."], "structure": {"cell": {"a": 8.183, "b": 16.423, "c": 4.165}, "sites": [["La", "8d", 0.13, 0.1117, 0.216], ["S", "4c", 0.0995, 0.25, 0.6592], ["S", "4c", 0.3939, 0.25, 0.143], ["S", "8d", 0.1255, 0.5672, 0.2378]], "relaxed_in": "r²SCAN", "before_relaxation": {"source": "a measured one from the Crystallography Open Database", "space_group": "Pnma", "cell": {"a": 8.131, "b": 16.34, "c": 4.142}, "sites": [["La", "8d", 0.1292, 0.1119, 0.2188], ["S", "4c", 0.099, 0.25, 0.6638], ["S", "4c", 0.3922, 0.25, 0.1419], ["S", "8d", 0.1253, 0.5673, 0.24]]}}, "notes_on_the_results": {"notes": ["Through its 9 S, La shares faces with 5 La, edges with 4 La, and corners with 8 La.", "Another structure of this formula, one from the Materials Project in space group P2_1/c, lies 2 meV per atom above the crystal, which counts as a tie, and has nearly the same volume.", "The relaxed crystal is itself among the listed phases, one from the Materials Project, and the Materials Project or the COD lists a sample in its space group.", "No moments survive from a start with parallel spins.", "The band gap is indirect, from a point near k = (0.4, 0, 0.47) to Γ. The least direct gap lies at Γ. Here k is in the reciprocal axes of the conventional cell.", "At its size, the gap in r²SCAN is typically 20 to 40% too narrow, by our tests, and can be under half the real one."]}, "run_times": {"relaxation_and_ground_state": ["r²SCAN single point (24 atoms, 16 k-points, spin-polarised): 27 s on 4 vCPUs (AMD EPYC).", "r²SCAN single point, 2 runs (24 atoms): 11 s (96 k-points) and 12 s (80 k-points) on 16 vCPUs (AMD EPYC).", "r²SCAN relaxation (24 atoms, 36 k-points, 5 steps): 16 s on 16 vCPUs (AMD EPYC).", "r²SCAN single point with band energies, 3 runs (24 atoms, 40 k-points): from 13 s (bands at 10 k-points) to 28 s (bands at 66 k-points) on 16 vCPUs (AMD EPYC), summing to 55 s.", "Together these used 27 vCPU-minutes."]}}